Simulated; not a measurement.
{"material": "ZnO, as a (0001) film at +2% biaxial strain", "series": ["Wurtzites, in a cell of 48 formula units, as a film at +2% strain: the host changes", "ZnO, in a cell of 48 formula units, as a film: the strain changes"], "method": "Plane-wave PAW DFT in our DFT code, with static nuclei, in a neutral periodic cell of 48 formula units, Zn48O48. Structures were searched with the learned potential PET-MAD, which also proposed the steps, and relaxed on r²SCAN+rVV10's forces at the k-point (¼, ¼, ¼). Values in r²SCAN, PBEsol and LDA are each relaxed again in that functional, on its own lattice, and HSE06's are single points on the r²SCAN+rVV10 structures. Energies, gaps and charges are taken on four k-points that include Γ, after a search for lower electronic states, which also tries spin in the main method, and in the others if the gap is narrow. A gap is between the last filled and the first empty level there, a defect's included. The smooth cutoff is centred at 570 eV, or 510 eV in HSE06. The film is a bulk cell with no surfaces, whose plane is held at this strain from the same composition's stress-free wurtzite phase (positive is tensile). Its height is free. The RPA (with screening to 400 eV) and G₀W₀ are single points on r²SCAN's orbitals, with the r²SCAN+rVV10 structures folded back to their small cells (8×8×5 k-points for 4 atoms). Coordinations are Hoppe's effective ones, with their weighted bond lengths. The layered structure is the wurtzite's own cell, relaxed with each column's mean buckling held at zero, so it needn't be a minimum. Two cells' levels are lined up by the mean electrostatic potential at their O atoms. There is no vibrational, surface or interface energy.", "known_errors": ["The checks against measurements give mean differences, for r²SCAN+rVV10 unless another method is named. Our marks were set beforehand. A value's is in brackets, and changes between compositions or stresses have to be within 50% of their size, with 80% going the right way.", "The lattice constant a, against AlScN and GaScN films: 0.8% off on 13 values (mark 1%); the changes are 31% off; 9 of 9 go the right way. This met our marks.", "The ratio c/a, against AlScN, AlBN, GaScN and ZnMgO films: 0.9% off on 20 values (mark 1.5%); the changes are 33% off; 12 of 12 go the right way. This met our marks.", "The HSE06 gap, against AlScN, AlBN, AlYN and ZnMgO films: 12% off on 13 values (mark 10%); the changes are 39% off; 7 of 8 go the right way. This missed our marks.", "The dopant's share past which rock salt is lower than wurtzite, against where it first appears in films: 33% off on 4 values (mark 25%). This missed our marks. It's 49% against 35 to 40% in AlScN, 37% against 58% in ZnMgO, and 19% against 30% in AlCrN.", "Other dopants weren't checked, nor the effects of vacancies or strain.", "VASP's r²SCAN+rVV10 differs by 1% on 7 energies (of 339 meV per formula unit on average).", "In undoped crystals, on 33 energies (of 350 meV per formula unit on average), the differences from the RPA are 3% for r²SCAN+rVV10, 5% for r²SCAN, 9% for PBEsol, 6% for LDA and 4% for HSE06.", "A doped cell's stress-free phases are searched twice, the second time harder. So a lower form may remain.", "Another quasi-random arrangement of the dopants changed 36 energies between phases by 5% on average, and 27 meV per formula unit at most."], "doubts": ["Some of these results are doubtful; see the notes after them."], "energy_over_the_wurtzite_phase_meV_per_formula_unit": {"layered hexagonal (held flat)": {"r²SCAN+rVV10": 150.6, "r²SCAN": 154.7, "PBEsol": 155.8, "LDA": 166.5, "HSE06": 190.6, "RPA@r²SCAN": 172.6, "methods_agree_on_the_sign": "yes"}}, "lowest_of_these": {"r²SCAN+rVV10": "wurtzite", "r²SCAN": "wurtzite", "PBEsol": "wurtzite", "LDA": "wurtzite", "HSE06": "wurtzite", "RPA@r²SCAN": "wurtzite"}, "changes": {"from": "ZnO, as a (0001) film at 0% biaxial strain", "the layered hexagonal (held flat) phase's energy over the wurtzite phase's, in meV per formula unit": {"r²SCAN+rVV10": -100.9, "r²SCAN": -94.4, "PBEsol": -91.2, "LDA": -102.3, "HSE06": -95.7, "RPA@r²SCAN": -105.5, "methods_agree_on_the_sign": "yes"}, "the wurtzite phase's gap, in eV": {"r²SCAN+rVV10": 0.02, "r²SCAN": 0.01, "PBEsol": 0.02, "LDA": 0.02, "HSE06": 0.0, "G₀W₀@r²SCAN": -0.01, "methods_agree_on_the_sign": "too close to tell"}, "the wurtzite phase's last filled and first empty levels, in eV": {"HSE06": [-0.09, -0.09]}}, "phases": {"wurtzite": {"search": "PET-MAD relaxed 1 start, of which 1 kept this phase, and r²SCAN+rVV10 refined 1.", "r²SCAN+rVV10": {"a_A": 3.29, "c_A": 5.083, "c_over_a": 1.545, "mean_u": 0.3909, "least_and_most_buckling_of_a_column_A": [0.55, 0.55], "volume_per_cation_site_A3": 23.82, "by_element": {"Zn": {"coordination": 4.0, "bond_A": 1.981, "bader_charge_e": 1.29}, "O": {"coordination": 4.0, "bond_A": 1.981, "bader_charge_e": -1.29}}, "mean_stress_in_the_plane_GPa": 4.2}, "r²SCAN": {"a_A": 3.3, "c_A": 5.098}, "PBEsol": {"a_A": 3.294, "c_A": 5.105}, "LDA": {"a_A": 3.251, "c_A": 5.043}, "gap_eV": {"r²SCAN+rVV10": 1.23, "r²SCAN": 1.27, "PBEsol": 0.74, "LDA": 0.83, "HSE06": 2.57, "G₀W₀@r²SCAN": 3.08}}, "layered hexagonal (held flat)": {"r²SCAN+rVV10": {"a_A": 3.29, "c_A": 4.678, "c_over_a": 1.422, "mean_u": 0.5, "least_and_most_buckling_of_a_column_A": [0.0, 0.0], "volume_per_cation_site_A3": 21.93, "by_element": {"Zn": {"coordination": 3.5, "bond_A": 1.928, "bader_charge_e": 1.31}, "O": {"coordination": 3.5, "bond_A": 1.928, "bader_charge_e": -1.31}}, "mean_stress_in_the_plane_GPa": -12.0}, "r²SCAN": {"a_A": 3.3, "c_A": 4.716}, "PBEsol": {"a_A": 3.294, "c_A": 4.73}, "LDA": {"a_A": 3.251, "c_A": 4.657}, "gap_eV": {"r²SCAN+rVV10": 1.46, "r²SCAN": 1.49, "PBEsol": 0.96, "LDA": 1.09, "HSE06": 2.86}, "last_filled_and_first_empty_levels'_shifts_from_the_wurtzite_phase_eV": {"HSE06": [0.12, 0.4]}}}, "r²SCAN+rVV10_structure_of_the_wurtzite_phase": {"cell_A": [[9.87, 0.0, 0.0], [0.0, 11.397, 0.0], [0.0, 0.0, 10.166]], "fractional_positions": {"Zn": "0.9999 0.0000 0.0000; 0.1666 0.2500 0.0000; 0.0001 0.1667 0.2500; 0.1667 0.4167 0.2500; 0.0000 0.0000 0.5000; 0.1666 0.2500 0.5000; 0.0000 0.1667 0.7500; 0.1667 0.4167 0.7500; 0.0000 0.5000 0.0000; 0.1666 0.7500 0.0000; 0.0001 0.6667 0.2500; 0.1667 0.9167 0.2500; 0.9999 0.5000 0.5000; 0.1666 0.7500 0.5000; 0.0000 0.6667 0.7500; 0.1667 0.9167 0.7500; 0.3333 0.0000 0.0000; 0.5000 0.2500 0.0000; 0.3334 0.1667 0.2500; 0.5001 0.4166 0.2500; 0.3333 0.0000 0.5000; 0.5000 0.2500 0.5000; 0.3334 0.1667 0.7500; 0.5001 0.4167 0.7500; 0.3333 0.5000 0.0000; 0.5000 0.7500 0.0000; 0.3334 0.6666 0.2500; 0.5001 0.9167 0.2500; 0.3333 0.5000 0.5000; 0.5000 0.7500 0.5000; 0.3334 0.6667 0.7500; 0.5000 0.9167 0.7500; 0.6666 0.0000 0.0000; 0.8333 0.2500 0.0000; 0.6667 0.1667 0.2500; 0.8334 0.4167 0.2500; 0.6666 0.0000 0.5000; 0.8333 0.2500 0.5000; 0.6667 0.1667 0.7500; 0.8334 0.4167 0.7500; 0.6666 0.5000 0.0000; 0.8333 0.7500 0.0000; 0.6667 0.6667 0.2500; 0.8334 0.9167 0.2500; 0.6666 0.5000 0.5000; 0.8333 0.7500 0.5000; 0.6667 0.6667 0.7500; 0.8334 0.9167 0.7500", "O": "0.0001 0.0000 0.1954; 0.1668 0.2500 0.1954; 0.9999 0.1667 0.4454; 0.1666 0.4167 0.4455; 0.0001 0.0000 0.6954; 0.1667 0.2500 0.6954; 0.9999 0.1667 0.9454; 0.1666 0.4167 0.9455; 0.0001 0.5000 0.1954; 0.1668 0.7500 0.1954; 0.9999 0.6667 0.4454; 0.1666 0.9167 0.4454; 0.0001 0.5000 0.6954; 0.1668 0.7500 0.6954; 0.9999 0.6667 0.9454; 0.1666 0.9167 0.9454; 0.3334 0.0000 0.1954; 0.5000 0.2500 0.1954; 0.3333 0.1667 0.4455; 0.4999 0.4167 0.4454; 0.3334 0.0000 0.6954; 0.5001 0.2500 0.6954; 0.3333 0.1667 0.9455; 0.4999 0.4167 0.9454; 0.3334 0.5000 0.1954; 0.5000 0.7500 0.1954; 0.3333 0.6667 0.4455; 0.4999 0.9167 0.4454; 0.3334 0.5000 0.6954; 0.5001 0.7500 0.6954; 0.3333 0.6667 0.9455; 0.4999 0.9167 0.9455; 0.6667 0.0000 0.1954; 0.8334 0.2500 0.1954; 0.6666 0.1667 0.4454; 0.8333 0.4167 0.4454; 0.6667 0.0000 0.6954; 0.8334 0.2500 0.6954; 0.6666 0.1667 0.9454; 0.8333 0.4167 0.9454; 0.6667 0.5000 0.1954; 0.8334 0.7500 0.1954; 0.6666 0.6667 0.4454; 0.8333 0.9167 0.4454; 0.6667 0.5000 0.6954; 0.8334 0.7500 0.6954; 0.6666 0.6667 0.9454; 0.8333 0.9167 0.9454"}}, "notes_on_the_results": {"doubts": ["In G₀W₀ our DFT code warned of ill_defined."]}, "run_times": ["one phase's search with PET-MAD, and its r²SCAN+rVV10 relaxations in our DFT code (96 atoms): 60 s on 4 vCPUs (AMD EPYC).", "one phase's r²SCAN+rVV10 relaxations in our DFT code as a clamped film, with starts and steps from PET-MAD (96 atoms): 58 s on 4 vCPUs (AMD EPYC).", "one route's r²SCAN+rVV10 relaxations and elastic bands in our DFT code, with starts and steps from PET-MAD (96 atoms): 565 s on 4 vCPUs (AMD EPYC).", "r²SCAN+rVV10 single points in our DFT code, with a search for lower electronic states and Bader charges (96 atoms): 248 s on 8 vCPUs (AMD EPYC).", "the phases, bands and saddle relaxed again in r²SCAN, in our DFT code, with steps from PET-MAD (96 atoms): 733 s on 4 vCPUs (AMD EPYC).", "r²SCAN single points in our DFT code, with a search for lower electronic states (96 atoms): 33 s on 16 vCPUs (AMD EPYC).", "the phases, bands and saddle relaxed again in PBEsol, in our DFT code, with steps from PET-MAD (96 atoms): 531 s on 4 vCPUs (AMD EPYC).", "PBEsol single points in our DFT code, with a search for lower electronic states (96 atoms): 73 s on 8 vCPUs (AMD EPYC).", "the phases, bands and saddle relaxed again in LDA, in our DFT code, with steps from PET-MAD (96 atoms): 481 s on 4 vCPUs (AMD EPYC).", "LDA single points in our DFT code, with a search for lower electronic states (96 atoms): 47 s on 8 vCPUs (AMD EPYC).", "HSE06 single points in our DFT code, with a search for lower electronic states (96 atoms): 32 s on one H200.", "single point with r²SCAN, then the RPA, in our DFT code (4 atoms): 12 s on one H100.", "single point with r²SCAN, then the RPA, in our DFT code, 2 runs (4 atoms): 13 to 14 s each on one H200.", "single point with r²SCAN, then GW, in our DFT code (4 atoms): 9 s on one H100."]}